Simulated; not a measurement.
{"formula": "Ca2AcUO6", "space_group": "R3", "property": "electric field gradients and quadrupole couplings", "method": {"name": "r²SCAN+U (U = 1 eV on uranium)", "program": "dft", "known_error": "In our tests on 74 crystals, none a known magnet or with a U, 83 quadrupole couplings lay typically 10% from the measured ones, but small ones can be far off, and in four salts with nearly degenerate d orbitals Fe's Mössbauer splittings were mostly 1.6 to 3 times too large."}, "notes": ["The gradients are for atoms at rest. Vzz is the tensor's principal value of largest size. A coupling is the size of eQVzz/h, for the isotope's tabulated quadrupole moment Q (Stone, IAEA, INDC(NDS)-0833, 2021). A site's number counts its element's sites in the structure's order.", "Spin–orbit coupling is left out, which can move the gradients at and beside U. In our tests it moved some heavy elements' by next to nothing, and Bi's in Bi₂Se₃ by over half.", "We haven't compared a gradient at Ac with measurement, so the known error doesn't cover it.", "The gradients are those of the magnetic state, whose order, uneven filling of the orbitals or slight distortion can give a site a gradient or an asymmetry that the structure's symmetry forbids. Where it makes a site's atoms differ, the largest is given. An NQR line leaves out the hyperfine field of that order, which would split it.", "The remaining notes are on the crystal's structure and ground state.", "The ground state's moments on uranium are the spins alone, without the orbital moments that spin–orbit coupling brings. The real moments on uranium, and their order, may be quite different, or they may vanish.", "In our tests on UO₂, CeO₂ and CeF₃, the gap in r²SCAN+U was about 1 to 3 eV too narrow (against the measured gaps in Chen and Kaltsoyannis, J. Phys. Chem. C 126, 11426, 2022; Lukens et al., Chemical Science, 2023; and Itoh et al., Journal of Luminescence, 2009).", "With spin–orbit coupling a gap in r²SCAN+U is usually too narrow, so it needn't be nearer the real one than the gap without.", "r²SCAN+U can choose the wrong magnetic order, or give one to a crystal that really has none."], "caution": "Some of these results are doubtful; see the notes after them.", "values": {"sites": {"Ca1": {"Vzz_1e21_V_per_m2": 2.84, "asymmetry": 0.0, "isotope": "43Ca", "quadrupole_coupling_size_MHz": 2.8, "highest_NQR_line_MHz": 0.6}, "Ca2": {"Vzz_1e21_V_per_m2": 1.3, "asymmetry": 0.0, "isotope": "43Ca", "quadrupole_coupling_size_MHz": 1.28, "highest_NQR_line_MHz": 0.275}, "Ac": {"Vzz_1e21_V_per_m2": 25.1, "asymmetry": 0.0}, "U": {"Vzz_1e21_V_per_m2": null}, "O1": {"Vzz_1e21_V_per_m2": -1.28, "asymmetry": 0.93, "Vzz_axis": "at 75° to its shortest bond (to U)", "isotope": "17O", "quadrupole_coupling_size_MHz": 0.79, "highest_NQR_line_MHz": 0.211}, "O2": {"Vzz_1e21_V_per_m2": -0.62, "asymmetry": 0.43, "Vzz_axis": "at 52° to its shortest bond (to U)", "isotope": "17O", "quadrupole_coupling_size_MHz": 0.381, "highest_NQR_line_MHz": 0.111}}}, "structure": {"cell": {"a": 5.98, "c": 15.482}, "sites": [["Ca", "3a", 0, 0, 0], ["Ca", "3a", 0, 0, 0.4908], ["Ac", "3a", 0, 0, 0.2191], ["U", "3a", 0, 0, 0.7041], ["O", "9b", 0.016, 0.7359, 0.6116], ["O", "9b", 0.0335, 0.3403, 0.7685]], "relaxed_in": "r²SCAN+U (U = 1 eV on uranium)", "starting_structure": "a calculated one from the Alexandria database"}, "ground_state": {"method": "r²SCAN+U", "program": "dft", "energy_above_hull_meV_per_atom": 43, "magnetic_order": "ferromagnetic", "kind_of_order_is_decided_in_this_method": false}, "notes_on_the_results": {"notes": ["In 10²¹ V/m², Vzz comes out as +15.3 (asymmetry 0.00) at U. That isn't given as a value, since the f shell may be partly filled, and this calculation can't be relied on for which of its orbitals are filled.", "By Löwdin's projections, O1's p orbital along the axis of Vzz holds 1.64 electrons, and the two across it 1.62 each on average; O2's p orbital along the axis of Vzz holds 1.64 electrons, and the two across it 1.63 each on average. These counts move charge from anions to cations, so they compare only between sites with like neighbours, and to about 0.03 electron. In our tests an imbalance of under 0.2 electron followed the gradient poorly.", "Where the asymmetry is near 1, Vzz's sign and axis say little.", "The remaining notes are on the crystal's structure and ground state.", "The magnetic order is undecided, since the lowest states are too close to rank with confidence.", "The electrons with a U may settle in several states, and this is the lowest that a search found in this cell."]}, "run_times": {"this_property": ["r²SCAN+U single point with electric field gradients (10 atoms, 392 k-points, spin-polarised): 15 s on 16 vCPUs (AMD EPYC).", "r²SCAN+U single point (10 atoms, 392 k-points, spin-polarised): 74 s on 16 vCPUs (Intel Xeon).", "Together these used 24 vCPU-minutes."]}}